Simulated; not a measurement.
{"formula": "Mn2Rh5InB2", "space_group": "P4/mbm", "property": "magnetic ground state among collinear orders", "method": {"name": "r²SCAN", "program": "dft", "known_error": "On metals of V to Ni other than oxides and halides in our tests, it told rightly whether a magnet has a net moment or is an antiferromagnet in 82 of 96, made strong magnets' net moments 14% too large on average, and gave moments to 13 of 22 that have no magnetic order. Its competing phases and elements may have used any of our builds. Put on one zero, their energies agreed within 0.13 meV per atom in nine of ten, but about one magnetic run in fifty ended in another state."}, "notes": ["The moments are spins alone, and a site's is that within a sphere whose radius is about 0.4 of its atom's shortest bond.", "Plain r²SCAN's moments in the antiferromagnetic metals that we tested were about right where the measured ones are large, but 1 to 2 μB too high where those are about 2 μB or less. Plain r²SCAN also gives moments, small or large, to many metals that have no magnetic order."], "caution": "Some of these results are doubtful; see the notes after them.", "values": {"magnetic_order": "antiferromagnetic", "kind_of_order_is_decided_in_this_method": true, "net_moment_μB_per_formula_unit": 0.0, "site_moments_μB": {"Mn": [4.2, -4.2]}, "list_of_orders": [{"order": "the ground state's order (spins opposed in all of the Mn–Mn pairs at 2.95 Å, none at 4.76 Å, none at 4.94 Å and none at 6.99 Å)", "energy_meV_per_magnetic_atom": -63}, {"order": "spins opposed in all of the Mn–Mn pairs at 2.95 Å, none at 4.76 Å, half at 4.94 Å and all at 6.99 Å", "energy_meV_per_magnetic_atom": -45}, {"order": "spins opposed in all of the Mn–Mn pairs at 2.95 Å, all at 4.76 Å, half at 4.94 Å and none at 6.99 Å", "energy_meV_per_magnetic_atom": -34}, {"order": "spins opposed in all of the Mn–Mn pairs at 2.95 Å, all at 4.76 Å, half at 4.94 Å and all at 6.99 Å", "energy_meV_per_magnetic_atom": -31}, {"order": "parallel spins", "energy_meV_per_magnetic_atom": 0}]}, "structure": {"cell": {"a": 9.502, "c": 2.939}, "sites": [["Mn", "4g", 0.1775, 0.6775, 0], ["Rh", "2c", 0, 0.5, 0.5], ["Rh", "8j", 0.0708, 0.2243, 0.5], ["In", "2a", 0, 0, 0], ["B", "4g", 0.3761, 0.8761, 0]], "relaxed_in": "r²SCAN", "starting_structure": "a calculated one from the Alexandria database"}, "ground_state": {"method": "r²SCAN", "program": "dft", "energy_above_hull_meV_per_atom": 0}, "notes_on_the_results": {"notes": ["By their coarse meshes of k-points, the list's energies can be several meV off.", "Spins are opposed in all of the Mn–Mn pairs at 2.94 Å. The spins form alternating (001) layers, 2.9 Å apart.", "This is the lowest state found from 11 collinear starts. The list's distances and energies, per Mn, are from rougher runs with fewer k-points, on the structure relaxed from parallel spins. With the two compared states relaxed and with the full k-points, this state lies 65 meV per Mn below parallel spins. The list leaves out further states, from −31 up."]}}